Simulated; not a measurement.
{"formula": "Sr2Zn2As3", "space_group": "C2/m", "property": "self-trapping of a carrier as a small polaron", "of": {"carrier": "electron"}, "method": {"name": "r²SCAN supercell at one k-point, searched from several distortions in PBEsol, with the carrier's self-interaction avoided by taking its energy from an orbital of the distorted, neutral cell and its forces from a run with a twentieth of it, and corrected for the cell's size", "program": "VASP 6.6.1, with our DFT code for the permittivities, and pydefect 0.10.1 for the correction", "known_error": "In 34 cases in oxides and halides, of which only three were free holes, it agreed with measurement on whether a carrier traps itself."}, "caution": "Some of these results are doubtful; see the notes after them.", "structure": {"cell": {"a": 16.28, "b": 4.28, "c": 11.967, "beta": 126.31}, "sites": [["Sr", "4i", 0.1069, 0, 0.4505], ["Sr", "4i", 0.2337, 0, 0.8369], ["Zn", "4i", 0.0879, 0, 0.1493], ["Zn", "4i", 0.4618, 0, 0.187], ["As", "4i", 0.109, 0, 0.9563], ["As", "4i", 0.3498, 0, 0.7059], ["As", "4i", 0.4252, 0, 0.3751]], "relaxed_in": "r²SCAN", "starting_structure": "a measured one from the Crystallography Open Database"}, "values": {"trapping_energy_eV": null}, "ground_state": {"method": "r²SCAN", "program": "our DFT code", "energy_above_hull_meV_per_atom": 0, "magnetic_order": "none"}, "notes_on_the_results": {"notes": ["The supercell has 56 atoms, and its images lie 10.4 Å apart. In that cell, at one mean-value k-point, away from Γ, VASP relaxed three starting distortions with PBEsol, in which none gave a state that counts as trapped, and then the likeliest of them with r²SCAN. In r²SCAN, at that k-point, the undistorted cell's lowest empty orbital is 59% on As, 21% on Zn and 20% on Sr, counting only what lies within spheres about the atoms, which would miss much of it if it is s-like. The electron's level is the energy of the lowest empty orbital of the distorted, neutral cell.", "Self-trapping energy: not settled, since from one starting structure its level reached the other band edge, which a semilocal gap puts too near, and the method can't follow it there.", "No starting structure that finished left the electron localised.", "The remaining notes are on the crystal's structure and ground state.", "In r²SCAN, a gap as narrow as this crystal's is often half the real one, or less."]}, "run_times": {"this_property": ["Our DFT code, r²SCAN single point (14 atoms, 36 k-points): 15 s on 4 vCPUs (AMD EPYC).", "Our DFT code, r²SCAN DFPT permittivity and Born charges with their ground state (14 atoms, 30 k-points): 3.9 min on 16 vCPUs (AMD EPYC).", "Our DFT code, r²SCAN DFPT Γ-point phonons with their ground state (14 atoms, 30 k-points): 14 min on 16 vCPUs (AMD EPYC)."]}}